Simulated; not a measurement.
{"series": "TaCl5* + Si* → TaCl4* + SiCl* on TaSi₂(10-12)", "what_changes": "the layer that covers the face", "about": "These values are gathered from the members' own records, and the series may have further members that aren't given here. A pair of members is compared in the methods that have both. The methods disagree on it if two put it in opposite orders, each by more than any stated margin, and it's otherwise too close to tell if one is within that margin. Signs are counted likewise. A percentage is null where the mean size is within the margin. Agreement between methods doesn't show that they're right.", "quantities": [{"quantity": "the top above the reactants, in eV", "methods_and_checks": ["Plane-wave PAW DFT. rev-vdW-DF2 made the structures and vibrations, from starts that learned potentials proposed, and r²SCAN+rVV10, optB88-vdW and RPBE are single points on those structures. optB88-vdW is close kin to rev-vdW-DF2, so their agreement shows little. RPBE has no dispersion, so it binds large fragments too weakly, to the slab and to each other. A star marks what is adsorbed. Energies are electronic, with no zero-point energy unless they say so. PET-MAD ran with D3 dispersion. A covered cell keeps its whole layer, and no barrier to getting through that is counted. Against 15 barriers of small molecules on Ru, Rh, Ir and NiAl, derived from measurements (three are those of functionals that match molecular beams, one of them RPBE), the mean absolute error was 0.41 eV (46% of the mean size) in rev-vdW-DF2, 0.50 (55%) in r²SCAN+rVV10, 0.35 (39%) in optB88-vdW and 0.16 (18%) in RPBE. On average rev-vdW-DF2 put the 7 from the gas 0.56 eV (77%) too low, the 5 splittings on the surface 0.29 eV (31%) too low and the 3 recombinations 0.28 eV (22%) too high. In rev-vdW-DF2, 29 differences between them of over 0.2 eV (0.87 on average) were 58% off, and 86% had the right sign. So rev-vdW-DF2 missed our pass mark (0.2 eV and 25%, with differences under 50% off and 85% right in sign). RPBE met it. Trends between faces are barely tested. No measured case had a halogen, a precursor or a large ligand, or was on Mo or a silicide. That check is of clean faces. Among spectators only two values were checked, water's binding among O on Ru and CO's barrier to burning among O on Rh (with 0.44 of a layer, against the measured 0.5), and the mean absolute error was 0.18 eV (20% of the mean size) in rev-vdW-DF2, 0.33 (37%) in r²SCAN+rVV10, 0.18 (21%) in optB88-vdW and 0.27 (30%) in RPBE. These are too few for a pass."], "members": [{"member": "none", "rev-vdW-DF2": 0.96, "r²SCAN+rVV10": 1.11, "optB88-vdW": 0.99, "RPBE": 1.01}, {"member": "Si*, 18 in the cell, or 11.8 a nm²", "note": "Its own record lists doubts.", "rev-vdW-DF2": 0.67, "r²SCAN+rVV10": 0.83, "optB88-vdW": 0.67, "RPBE": 0.57}], "agreement": {"margin": 0.05, "all methods but RPBE": {"on_each_member's_sign": {"agree": 2, "disagree": 0}, "on_each_pair's_order": {"agree": 1, "disagree": 0}}, "all methods": {"on_each_member's_sign": {"agree": 2, "disagree": 0}, "on_each_pair's_order": {"agree": 1, "disagree": 0}}, "r²SCAN+rVV10 against rev-vdW-DF2": {"on_each_member's_sign": {"agree": 2, "disagree": 0}, "on_each_pair's_order": {"agree": 1, "disagree": 0}, "mean_difference": 0.155, "mean_absolute_difference_as_percent_of_the_mean_size": 19.0, "mean_absolute_difference_in_changes_between_members_as_percent_of_their_mean_size": 3.4}, "optB88-vdW against rev-vdW-DF2": {"on_each_member's_sign": {"agree": 2, "disagree": 0}, "on_each_pair's_order": {"agree": 1, "disagree": 0}, "mean_difference": 0.015, "mean_absolute_difference_as_percent_of_the_mean_size": 1.8, "mean_absolute_difference_in_changes_between_members_as_percent_of_their_mean_size": 10.3}, "RPBE against rev-vdW-DF2": {"on_each_member's_sign": {"agree": 2, "disagree": 0}, "on_each_pair's_order": {"agree": 1, "disagree": 0}, "mean_difference": -0.025, "mean_absolute_difference_as_percent_of_the_mean_size": 9.2, "mean_absolute_difference_in_changes_between_members_as_percent_of_their_mean_size": 51.7}}}]}